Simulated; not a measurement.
{"formula": "La6Ge2SiSe3", "space_group": "C2/m", "property": "plasma frequency and Fermi velocity", "method": {"name": "r²SCAN+rVV10", "program": "The DFT code and BoltzTraP2 26.3.1", "known_error": "In our tests on 28 metals, its plasma frequencies missed the measured ones by 13% in the median and were mostly too high, most of all in the magnets Fe and FeSn, at 1.7 and 2.6 times the measured."}, "notes": ["BoltzTraP2 interpolated the bands from 10432 irreducible k-points. The sums over the Fermi surface are at 300 K, without spin–orbit coupling. The plasma frequency is Drude's, unscreened. All electrons are taken to have one mean free path λ, which isn't calculated. Correlations that make electrons heavier are left out."], "caution": "Some of these results are doubtful; see the notes after them.", "structure": {"cell": {"a": 19.105, "b": 4.376, "c": 8.768, "beta": 103.39}, "sites": [["La", "4i", 0.164, 0, 0.0885], ["La", "4i", 0.1688, 0, 0.5777], ["La", "4i", 0.4978, 0, 0.7563], ["Ge", "4i", 0.3334, 0, 0.6668], ["Si", "2a", 0, 0, 0], ["Se", "2c", 0, 0, 0.5], ["Se", "4i", 0.3333, 0, 0.1667]], "relaxed_in": "r²SCAN+rVV10", "starting_structure": "a calculated one from the Alexandria database"}, "values": {"plasma_frequency_eV": 1.18, "rms_fermi_velocity_1e5_m_per_s": 3.27, "resistivity_times_mean_free_path_1e-16_ohm_m2": 127, "lowest_plasma_frequency_eV": 0.96, "highest_plasma_frequency_eV": 1.3, "resistivity_times_mean_free_path_along_best_axis_1e-16_ohm_m2": 107, "resistivity_times_mean_free_path_along_worst_axis_1e-16_ohm_m2": 193}, "ground_state": {"method": "r²SCAN+rVV10", "program": "dft", "energy_above_hull_meV_per_atom": 35, "magnetic_order": "none"}, "notes_on_the_results": {"notes": ["The plasma frequency is 1.30 eV at 20° from [101], 1.25 along b and 0.96 at 22° from [10−1], with a root mean square of 1.18. On their own k-mesh, these sums have 0.15 states per eV and atom at the Fermi level.", "The resistivity times λ is 107 × 10⁻¹⁶ Ω m² at 20° from [101], 111 along b and 193 at 21° from [10−1], with a harmonic mean of 127.", "In this method it has few carriers, whose number rests on a slight overlap of the bands, so these figures are only rough.", "The remaining notes are on the crystal's structure and ground state.", "The ground state's bands, in r²SCAN+rVV10, touch or overlap only slightly, and that functional can close a real gap."]}, "run_times": {"this_property": ["r²SCAN+rVV10 single point with band energies, 17 runs (12 atoms, 135 k-points): from 29 s (bands at 69 k-points) to 4.3 min (bands at 1,738 k-points) on 16 vCPUs (Intel Xeon), summing to 34 min.", "BoltzTraP2, band interpolation and Boltzmann transport, 4 runs (12 atoms, 9 bands): from 4 s (69 irreducible k-points) to 6 s (1,171 irreducible k-points) on 4 vCPUs (Intel Xeon), summing to 18 s.", "BoltzTraP2, band interpolation and Boltzmann transport, 2 runs (12 atoms, 9 bands): 26 s (3,692 irreducible k-points) and 4.5 min (10,432 irreducible k-points) on 32 vCPUs (AMD EPYC).", "Together these used 12 vCPU-hours."]}}